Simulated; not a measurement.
{"molecule": "SnF2Br2", "what": "The cross section and rate for the ionisation of dibromodifluorotin by electrons, with its polarisability, in the gas", "formula": "Br2F2Sn", "about": "Each species is calculated as one molecule in vacuum, in its lowest form found. Molecules are chosen to fill series, and some have never been made.", "series": ["The ions of MF2Br2, in the gas", "The ions of SnBr2X2, in the gas", "The ions of SnF2X2, in the gas", "The ions of SnFₙBr2, in the gas", "The ions of SnF₄₋ₙBrₙ, in the gas", "The ions of SnF2Brₙ, in the gas"], "method": {"structure": "The lowest form found of the neutral, a singlet, from starts that the learned potential OrbMol-v2 proposed. It was relaxed in ωB97X-D3(BJ), in PySCF.", "cross_section": "The binary-encounter-Bethe (BEB) model of Kim and Rudd (Phys. Rev. A 50, 3954), a formula with no fitted constant, on the binding and kinetic energies of Hartree–Fock orbitals from PySCF 2.15.1. Those are in def2-TZVP. The level with the largest share (94%) of the orbital that ωB97X-D3(BJ)'s ion lacks is moved to ωB97M-V's vertical ionisation energy, as is any that lies above that, and the others keep Hartree–Fock's energies, which are often too deep. The rates depend strongly on those levels, so they're rougher than the peak. It's the total over all the ions that a collision gives, but leaves out excitation followed by autoionisation. Orbitals of like energies are listed together. Atoms beyond Ne have that basis uncontracted, and SBKJC core potentials, after Huo and Kim (Chem. Phys. Lett. 319, 576). Ionisation from those cores is left out.", "on_G₀W₀'s_levels": "The same sum, on ωB97X-D3(BJ)'s orbitals in that basis, with their binding energies from PySCF's G₀W₀ (density-fitted, by analytic continuation), and with no level moved. Each estimates a band of the photoelectron spectrum, without spin–orbit coupling, though beyond about 20 eV a real band often breaks up into satellites. Levels that DFT puts deeper than 40 eV only keep DFT's energies, and are marked so. A level's make-up is Löwdin's, in the free atoms' orbitals.", "dipole_and_polarisability": "ωB97M-V without its VV10 term, in PySCF, with all electrons in x2c-TZVPPall and diffuse functions. The polarisability is the electronic part alone, from the dipole in small static fields."}, "checks_against_measurements": ["On 13 measured peak cross sections of main-group molecules (etchants, CO2 and halides of Si, Ga, Ge and Sn), BEB on Hartree–Fock's levels is off by a mean of 1.54 Å² (20.6%), and it misses the limits that were set beforehand (20% in values, 50% in their differences, and 85% of those with the right sign). Its mean signed error is -9.8%, and its largest is 3.71 Å². Its differences between related molecules are 38% off, and 10 of the 11 that are clearly not zero have the right sign. On those 13, BEB on G₀W₀'s levels is off by 22.7%, and misses the limits too. On 7 more (alcohols, oxides of nitrogen and C2H2), which are too few to judge, the two are off by 12.5% and 20.6%, or 16.1% and 19.5% with a rough value for SiMe4.", "The rates, and the cross sections away from the peak, aren't checked.", "On 240 measured photoelectron bands up to 20 eV, of 50 small closed-shell molecules with no metal (matched in order), G₀W₀ is off by a mean of 0.24 eV (1.6%) and at most 1.0 eV, which passes the limit of 3% that was set beforehand. On 58 measured first bands of closed shells, many with heavy atoms, G₀W₀ is off by a mean of 0.15 eV (1.3%) and at most 0.5 eV, which passes the limit of 3% that was set beforehand. Radicals' aren't checked.", "On 16 measured polarisabilities (of hydrides, halides, three metallocenes and OsO4), ωB97M-V is off by a mean of 0.31 Å³ (3.6%), which passes the limit of 6% that was set beforehand, as do its trends. It had no case like this one, so this counts as unchecked."], "vertical_ionisation_energy_eV": {"ωB97M-V": 11.65, "PBE0-D3(BJ)": 11.31, "r²SCAN-D4": 11.13, "B2GP-PLYP-D3(BJ)": 11.54, "CCSD(T)": 11.69}, "Hartree–Fock_orbitals_[binding_eV,kinetic_eV,electrons]": [[12.4, 18.6, 2, "moved to the ionisation energy"], [12.6, 18.2, 2], [12.9, 18.8, 4], [13.9, 22.4, 2], [15.5, 35.1, 2], [17.2, 83.6, 4], [17.8, 75.5, 6], [20.1, 54.7, 2], [29.2, 13.0, 4], [42.2, 104.1, 4], [715.1, 1013.5, 4]], "BEB_cross_section_Å²": {"12 eV": 0.041, "15 eV": 1.12, "20 eV": 3.64, "30 eV": 7.43, "50 eV": 10.6, "70 eV": 11.4, "100 eV": 11.2, "200 eV": 9.03, "500 eV": 5.4, "1000 eV": 3.3}, "its_peak": {"eV": 78, "Å²": 11.4}, "BEB_rate_coefficient_for_Maxwellian_electrons_m³_per_s": {"kT = 2 eV": {"value": 1.4e-16, "with_the_methods'_highest_and_lowest_ionisation_energies": [1.4e-16, 1.6e-16]}, "kT = 3 eV": {"value": 1.6e-15, "with_the_methods'_highest_and_lowest_ionisation_energies": [1.5e-15, 1.7e-15]}, "kT = 5 eV": {"value": 1.2e-14, "with_the_methods'_highest_and_lowest_ionisation_energies": [1.2e-14, 1.3e-14]}, "kT = 10 eV": {"value": 7.2e-14, "with_the_methods'_highest_and_lowest_ionisation_energies": [7.2e-14, 7.4e-14]}}, "on_G₀W₀'s_levels": {"G₀W₀_levels_[binding_eV,kinetic_eV,electrons,make-up]": [[11.9, 18.9, 4, "99% Br 4p"], [12.2, 20.5, 4, "92% Br 4p"], [13.3, 35.3, 2, "69% Br 4p, 24% F 2p"], [14.4, 60.8, 2, "64% F 2p, 30% Br 4p"], [14.9, 84.5, 4, "99% F 2p"], [15.6, 61.4, 4, "70% F 2p"], [16.0, 74.8, 2, "88% F 2p"], [18.3, 44.3, 2, "45% F 2p, 26% Sn 5s"], [25.3, 13.4, 4, "86% Br 4s"], [36.1, 104.5, 4, "90% F 2s"], [673.5, 1012.9, 4, "100% F 1s", "DFT's"]], "BEB_cross_section_Å²": {"12 eV": 0.018, "15 eV": 1.4, "20 eV": 4.39, "30 eV": 8.55, "50 eV": 12.0, "70 eV": 12.8, "100 eV": 12.5, "200 eV": 10.1, "500 eV": 5.99, "1000 eV": 3.66}, "its_peak": {"eV": 76, "Å²": 12.8}, "BEB_rate_coefficient_for_Maxwellian_electrons_m³_per_s": {"kT = 2 eV": 1.8e-16, "kT = 3 eV": 1.9e-15, "kT = 5 eV": 1.5e-14, "kT = 10 eV": 8.4e-14}, "agreement": "Its first level, at 11.85 eV, is 1% above ωB97M-V's vertical ionisation energy without its spin–orbit shift. Its peak is 12% above that on Hartree–Fock's levels, and its rate at kT = 3 eV is 23% above theirs."}, "in_ωB97M-V": {"dipole_moment_D": 2.08, "mean_polarisability_Å³": 11.6}, "atoms_in_ωB97X-D3(BJ)_Å": "Sn 0.000 0.000 0.000; F 0.454 -1.837 -0.003; F 0.087 0.513 -1.819; Br 1.652 1.222 1.244; Br -2.257 0.247 0.783", "run_times": ["ωB97X-D3(BJ) relaxations of a neutral species, with its vibrations, and its single points in four functionals and with spin–orbit coupling, and its ions at that structure, its Hartree–Fock orbitals and its dipole in small fields, in PySCF (5 atoms): 523 s on 8 vCPUs (AMD EPYC).", "ωB97X-D3(BJ) single points of a neutral and its cation, with the neutral's Hartree–Fock orbitals and G0W0 levels, in PySCF (5 atoms): 90 s on 4 vCPUs (Intel Xeon)."]}